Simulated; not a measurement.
{"material": "amorphous SiO₂/largely crystalline HfO₂ with an oxide layer of 50% Dy and 50% Li", "family": "dipole layers between amorphous silica and largely crystalline hafnia", "design": {"dopant": "Li", "codopant": "Dy", "share": 50}, "added_cations_1e14_per_cm2": {"Dy": 3.63, "Li": 3.63}, "method": "Learned potentials made this structure. NEP89 quenched the two films, and PET-MAD relaxed them, and then, with every mass set to 25 u, melted the middle of the stack at 5000 K, held it at 3200 K for 4.5 ps, cooled it to 1400 K in 9 ps and then to 100 K, and relaxed it. r²SCAN in our DFT code at 500 eV (PAW, Γ point, dipole correction) then relaxed it for up to 12 steps, towards 0.12 eV/Å. Atoms tagged 0 stayed where the potentials put them, and those tagged 2 moved as one body. The undoped stacks' and crystalline oxides' values were calculated beforehand in our DFT code, with the same PAW files. A threshold shift is the vacuum step of a blank, which is the same stack with a layer of HfO₂, less this stack's. The learned potential is poor for open 4f shells, so it melted Y in place of Dy, and only the DFT relaxation tells the two apart. There Dy is trivalent, with its 4f electrons held in the core, so their levels are left out of the gap.", "check_against_measurements": "This method missed its check: for six elements, differences between mean shifts were 0.32 V off, where 0.25 was allowed and predicting no change gives 0.44. That supports a large change's direction, and not its size. The other quantities are unchecked. Measured with Dy alone, in other stacks: about −0.25 V from a 1 nm cap, of which an unknown share reached the interface (Van Elshocht et al., Journal of Vacuum Science and Technology B 27, 209, 2009). No measured shift was compared for Li.", "limits": "There is no silicon channel, gate metal or fixed charge, and the layer was put at the interface by hand. The potentials have no explicit long-range electrostatics. PET-MAD's energies favour large dipoles more than r²SCAN's do, so it probably exaggerates differences between layers. The slab's free faces can set its gap. The melt's height is fixed by an assumed volume for each oxide, which the added thickness mostly repeats.", "note": "This is one small glass. Its step scatters from glass to glass by 0.6 to 1.2 V, depending on the layer, so only the mean of many is a prediction. A state's shares are as our DFT code divides it among the atoms, and another division would give other shares.", "caution": "Some of these results are doubtful; see the notes after them.", "zero_of_the_shifts": "The blank only adds HfO₂ to HfO₂, which should shift nothing, yet its vacuum step lies 0.26 ± 0.05 V from that of the stack with no layer, for an unknown cause. So the zero of these shifts is unsure by about that much, and those from the blank were mostly more negative than the measured ones.", "threshold_shift_of_all_cells_V": {"mean": -0.614, "standard_error": 0.071, "cells": 128, "mean_from_the_stack_with_no_layer": -0.349}, "r2SCAN": {"vacuum_step_hafnia_less_silica_eV": -0.903, "slab_gap_eV": 4.031, "highest_filled_state_shares": {"O": 0.96, "Si": 0.0, "Hf": 0.04, "Li": 0.0, "Dy": 0.0}, "lowest_empty_state_shares": {"O": 0.38, "Si": 0.0, "Hf": 0.62, "Li": 0.0, "Dy": 0.0}, "threshold_shift_V": -0.682, "largest_force_left_eV_per_angstrom": 0.136, "dopants": {"Dy": {"effective_coordination_number": 5.24, "oxygen_bond_angstrom": 2.255, "share_of_its_oxygens_on_Si": 0.38, "share_of_its_oxygens_on_Hf": 0.62}, "Li": {"effective_coordination_number": 2.95, "oxygen_bond_angstrom": 1.962, "share_of_its_oxygens_on_Si": 0.67, "share_of_its_oxygens_on_Hf": 0.58}}, "Si_O_Si_bridges": 42, "oxygens_on_one_Si": 12, "O_O_bonds": 0}, "structure_from_the_learned_potentials": {"cell_angstrom": [10.5, 10.5, 28.0], "elements": "O O Si O O O O Si O O O Si O O O Si O Si Si O O O O O O O Si O Si Si O O O Si O O Si O Si O Si O O O O Si O O Si O Si O O O O Si O O Si O O Si Si O O Si Si O Si Si O O O Hf O Hf O Hf Hf Hf Hf Hf O O O O O Hf O O O O O O O Hf O Hf O Hf O Hf O O Hf O Hf O Hf O O O Hf O O O O Hf O O O O O Hf O Hf Hf O O O Hf O Hf O O O O Hf O Hf O O O O O O Li O Dy Dy Dy O O O Li O O Li Dy Li", "tags": "0111011001111001111101001101100101010000011001100000110001111011000011011112221212222212111212112221222111221211112221221212112112111111222221211111111111111111", "positions_angstrom": [[8.967, 6.445, 8.123], [5.933, 0.744, 11.286], [9.146, 6.746, 14.03], [5.024, 6.92, 9.543], [9.405, 0.626, 8.009], [0.108, 7.426, 13.622], [9.21, 5.007, 10.263], [9.169, 3.607, 6.254], [5.308, 5.463, 5.295], [6.263, 2.452, 14.881], [1.563, 8.094, 15.809], [1.548, 7.132, 14.449], [3.195, 1.145, 10.998], [7.286, 8.563, 7.886], [1.901, 3.538, 7.536], [1.284, 3.64, 11.74], [8.433, 0.648, 10.406], [2.046, 4.346, 8.913], [9.624, 0.021, 9.502], [2.744, 9.524, 9.64], [4.008, 9.13, 7.375], [3.591, 4.781, 9.116], [6.119, 5.39, 7.727], [0.86, 5.498, 8.796], [2.177, 2.998, 12.862], [4.609, 7.925, 15.312], [3.455, 10.267, 8.371], [8.889, 5.578, 12.897], [2.058, 10.456, 10.796], [6.698, 5.622, 6.176], [3.082, 10.198, 5.213], [0.564, 0.367, 10.234], [2.336, 0.606, 7.547], [7.5, 1.29, 11.593], [7.866, 4.524, 5.828], [0.864, 5.288, 11.827], [9.377, 0.523, 6.382], [7.292, 7.122, 5.82], [1.704, 3.716, 5.933], [3.676, 7.601, 5.08], [1.979, 0.696, 5.952], [1.996, 9.837, 12.275], [6.324, 5.329, 11.052], [3.804, 6.419, 7.26], [4.608, 0.813, 8.893], [5.993, 3.857, 11.591], [10.168, 3.253, 12.026], [8.884, 2.026, 5.929], [8.414, 7.812, 8.797], [9.402, 3.874, 7.839], [4.685, 5.792, 8.451], [0.396, 0.261, 5.804], [1.692, 3.407, 10.191], [2.385, 2.561, 17.36], [2.661, 4.949, 5.37], [9.754, 5.168, 8.744], [0.123, 4.007, 5.571], [8.149, 0.917, 13.0], [5.579, 3.975, 14.691], [7.352, 2.937, 11.568], [7.578, 7.441, 10.162], [7.172, 8.71, 6.252], [9.732, 4.822, 11.768], [4.982, 3.029, 10.586], [8.358, 9.813, 5.883], [4.127, 9.036, 5.759], [3.829, 6.07, 5.677], [2.122, 2.226, 5.376], [6.132, 6.935, 10.75], [4.702, 1.438, 10.425], [5.762, 9.239, 5.586], [9.554, 8.882, 9.289], [8.37, 8.989, 16.682], [6.653, 8.208, 15.642], [3.633, 0.32, 14.545], [3.872, 9.319, 21.386], [0.371, 5.438, 22.866], [2.119, 1.483, 22.489], [5.637, 10.474, 18.777], [7.368, 4.075, 21.396], [5.654, 2.948, 18.857], [2.121, 6.735, 22.494], [9.11, 5.486, 20.914], [7.372, 7.883, 22.92], [9.108, 0.235, 20.902], [0.37, 7.881, 22.916], [4.032, 9.093, 19.108], [0.37, 4.072, 21.391], [3.883, 4.057, 19.247], [10.489, 7.989, 18.035], [9.57, 1.251, 17.115], [5.623, 8.205, 21.105], [7.197, 1.419, 19.174], [2.119, 5.484, 20.91], [0.34, 2.557, 19.086], [3.549, 8.507, 17.101], [7.368, 2.63, 22.918], [7.37, 9.321, 21.386], [9.117, 2.959, 21.102], [0.307, 6.366, 16.912], [9.119, 8.205, 21.102], [0.369, 9.32, 21.387], [7.365, 0.188, 22.86], [1.485, 5.683, 15.154], [8.423, 7.856, 18.314], [0.262, 10.414, 19.078], [9.116, 1.485, 22.488], [5.618, 2.959, 21.104], [2.176, 1.097, 18.822], [5.622, 5.487, 20.912], [5.505, 4.293, 17.378], [5.553, 7.817, 11.951], [0.347, 3.096, 17.044], [7.308, 4.075, 19.155], [3.872, 0.185, 22.859], [2.122, 2.956, 21.099], [0.37, 2.628, 22.911], [9.241, 1.323, 19.135], [5.617, 0.236, 20.9], [3.871, 7.88, 22.916], [7.297, 9.225, 19.294], [2.12, 8.206, 21.102], [6.412, 9.948, 14.574], [5.622, 6.734, 22.498], [5.404, 9.545, 16.943], [5.305, 0.784, 15.495], [5.618, 1.481, 22.489], [1.24, 4.814, 17.671], [4.091, 1.349, 19.294], [0.362, 0.188, 22.858], [7.498, 4.95, 17.164], [0.555, 2.602, 15.126], [3.42, 4.538, 17.329], [9.108, 5.926, 18.058], [3.226, 6.6, 17.679], [2.332, 10.21, 17.313], [7.367, 5.438, 22.876], [9.119, 6.736, 22.498], [3.867, 2.628, 22.918], [3.87, 4.072, 21.393], [2.117, 0.233, 20.906], [9.326, 6.23, 15.54], [3.87, 5.438, 22.868], [6.672, 5.051, 15.207], [2.652, 7.344, 13.324], [4.049, 4.078, 15.338], [8.503, 9.679, 13.654], [6.866, 6.97, 17.308], [0.116, 9.787, 16.723], [1.654, 1.04, 13.9], [8.919, 1.881, 14.892], [5.348, 4.026, 13.061], [8.92, 3.641, 16.524], [5.552, 1.525, 17.332], [2.439, 4.222, 14.326], [10.279, 0.1, 14.659], [7.947, 7.82, 14.051], [1.368, 7.211, 11.936], [4.225, 8.826, 13.278], [2.847, 6.676, 19.564]]}, "structure_after_r2SCAN": {"cell_angstrom": [10.5, 10.5, 28.0], "elements": "O O Si O O O O Si O O O Si O O O Si O Si Si O O O O O O O Si O Si Si O O O Si O O Si O Si O Si O O O O Si O O Si O Si O O O O Si O O Si O O Si Si O O Si Si O Si Si O O O Hf O Hf O Hf Hf Hf Hf Hf O O O O O Hf O O O O O O O Hf O Hf O Hf O Hf O O Hf O Hf O Hf O O O Hf O O O O Hf O O O O O Hf O Hf Hf O O O Hf O Hf O O O O Hf O Hf O O O O O O Li O Dy Dy Dy O O O Li O O Li Dy Li", "tags": "0111011001111001111101001101100101010000011001100000110001111011000011011112221212222212111212112221222111221211112221221212112112111111222221211111111111111111", "positions_angstrom": [[8.967, 6.445, 8.123], [5.917, 0.632, 11.229], [8.96, 6.205, 13.941], [5.052, 6.888, 9.568], [9.405, 0.626, 8.009], [-0.118, 6.94, 13.502], [9.153, 4.924, 10.221], [9.169, 3.607, 6.254], [5.308, 5.463, 5.295], [5.895, 1.94, 14.69], [1.428, 7.453, 15.689], [1.325, 6.587, 14.28], [3.208, 0.968, 11.025], [7.286, 8.563, 7.886], [1.901, 3.538, 7.536], [1.164, 3.249, 11.63], [8.42, 0.62, 10.334], [2.048, 4.322, 8.92], [9.641, -0.001, 9.488], [2.737, 9.444, 9.574], [4.008, 9.13, 7.375], [3.58, 4.801, 9.129], [6.119, 5.39, 7.727], [0.86, 5.498, 8.796], [1.95, 2.514, 12.774], [4.558, 7.344, 15.143], [3.455, 10.267, 8.371], [8.719, 4.996, 12.862], [2.062, 10.301, 10.779], [6.698, 5.622, 6.176], [3.082, 10.198, 5.213], [0.581, 0.292, 10.235], [2.336, 0.606, 7.547], [7.466, 1.155, 11.544], [7.866, 4.524, 5.828], [0.709, 4.863, 11.857], [9.377, 0.523, 6.382], [7.292, 7.122, 5.82], [1.704, 3.716, 5.933], [3.676, 7.601, 5.08], [1.979, 0.696, 5.952], [1.98, 9.546, 12.187], [6.294, 5.233, 11.091], [3.804, 6.419, 7.26], [4.608, 0.813, 8.893], [5.948, 3.738, 11.588], [10.044, 2.816, 11.667], [8.884, 2.026, 5.929], [8.414, 7.812, 8.797], [9.402, 3.874, 7.839], [4.685, 5.792, 8.451], [0.396, 0.261, 5.804], [1.745, 3.273, 10.116], [2.212, 1.792, 17.274], [2.661, 4.949, 5.37], [9.754, 5.168, 8.744], [0.123, 4.007, 5.571], [8.021, 0.52, 12.893], [5.357, 3.504, 14.61], [7.313, 2.807, 11.607], [7.602, 7.384, 10.167], [7.172, 8.71, 6.252], [9.591, 4.393, 11.672], [4.964, 2.942, 10.54], [8.358, 9.813, 5.883], [4.127, 9.036, 5.759], [3.829, 6.07, 5.677], [2.122, 2.226, 5.376], [6.171, 6.842, 10.76], [4.68, 1.353, 10.436], [5.762, 9.239, 5.586], [9.561, 8.862, 9.279], [8.375, 8.28, 16.662], [6.604, 7.576, 15.62], [3.614, -0.334, 14.479], [3.797, 8.423, 21.273], [0.295, 4.542, 22.753], [2.044, 0.587, 22.377], [5.614, 9.698, 18.693], [7.292, 3.179, 21.283], [5.59, 2.193, 18.743], [2.045, 5.839, 22.381], [9.035, 4.589, 20.802], [7.297, 6.987, 22.808], [9.033, -0.661, 20.79], [0.295, 6.985, 22.804], [3.981, 8.288, 19.017], [0.294, 3.176, 21.279], [3.783, 3.222, 19.148], [10.484, 7.252, 18.002], [9.488, 0.589, 17.075], [5.548, 7.309, 20.993], [7.129, 0.621, 19.152], [2.044, 4.588, 20.798], [0.158, 1.998, 19.061], [3.501, 7.802, 17.04], [7.292, 1.734, 22.806], [7.294, 8.425, 21.274], [9.041, 2.063, 20.99], [0.228, 5.706, 16.746], [9.044, 7.309, 20.99], [0.294, 8.424, 21.275], [7.289, -0.708, 22.748], [1.244, 5.119, 14.924], [8.403, 7.096, 18.245], [0.225, 9.784, 18.945], [9.04, 0.588, 22.376], [5.543, 2.062, 20.992], [2.134, 0.365, 18.741], [5.546, 4.591, 20.8], [5.4, 3.537, 17.276], [5.656, 7.765, 11.97], [0.17, 2.428, 16.989], [7.267, 3.263, 19.03], [3.796, -0.711, 22.746], [2.046, 2.06, 20.987], [0.295, 1.732, 22.799], [9.162, 0.623, 19.103], [5.542, -0.66, 20.788], [3.795, 6.984, 22.804], [7.214, 8.404, 19.206], [2.045, 7.309, 20.989], [6.634, 9.497, 14.713], [5.546, 5.838, 22.386], [5.333, 8.812, 16.874], [5.289, 0.203, 15.401], [5.543, 0.585, 22.376], [1.168, 4.129, 17.456], [4.056, 0.551, 19.161], [0.287, -0.708, 22.746], [7.392, 4.243, 17.045], [0.433, 2.056, 15.051], [3.308, 3.83, 17.278], [9.066, 5.173, 17.91], [3.116, 5.876, 17.577], [2.305, 9.468, 17.257], [7.292, 4.542, 22.764], [9.044, 5.84, 22.386], [3.792, 1.732, 22.806], [3.795, 3.176, 21.28], [2.042, -0.663, 20.794], [9.156, 5.69, 15.448], [3.795, 4.542, 22.755], [6.491, 4.506, 15.179], [2.404, 6.857, 13.136], [3.828, 3.583, 15.261], [7.459, 9.04, 13.059], [6.814, 6.288, 17.233], [0.068, 9.108, 16.686], [1.652, 0.551, 13.93], [8.879, 1.068, 14.854], [5.187, 3.808, 13.004], [8.743, 2.924, 16.342], [5.599, 0.799, 17.242], [2.158, 3.649, 14.284], [10.409, -0.481, 14.667], [7.717, 7.22, 13.925], [1.059, 6.792, 11.8], [3.974, 8.287, 13.225], [2.468, 5.916, 19.435]]}, "notes_on_the_results": {"known_limit": "Where our DFT code holds a lanthanide's 4f shell in the core, it uses pslibrary's PAW files with an added f projector. That projector was set by agreement with VASP, so a repeat in VASP isn't wholly independent. "}, "run_times": ["melt and quench of 2 cells with the learned potential PET-MAD, 64 runs (160 atoms): 2,082 to 7,195 s each on 4 vCPUs (AMD EPYC, Intel Xeon).", "r²SCAN relaxation in our DFT code, 128 runs (160 atoms): 103 to 866 s each on 16 vCPUs (AMD EPYC, Intel Xeon).", "HSE06 single point in our DFT code, 4 runs (160 atoms): 633 to 886 s each on 16 vCPUs (AMD EPYC, Intel Xeon)."]}